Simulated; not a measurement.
{"formula": "C20H4F10O6", "space_group": "P2_1/c", "property": "relaxed structure and formation energy", "method": {"name": "r²SCAN+rVV10", "program": "dft", "known_error": "On molecular and organic crystals with hydrogen in our tests, none with a Hubbard U, it put 14 formation energies 0.1 eV per atom below their measured enthalpies, and made volumes 5% too small, on average. Its competing phases and elements may have used any of our builds. Put on one zero, their energies agreed within 0.13 meV per atom in nine of ten, but about one magnetic run in fifty ended in another state."}, "notes": ["The hull is built from a list of measured and predicted phases of these elements, in the same method. Most of those were relaxed by a learned potential and then loosely by DFT, which in a few left the potential's cell as it was.", "The cohesive energy is relative to free atoms, and not to free molecules.", "An organic compound can lie far above the hull and still keep, since its bonds change only over high barriers.", "The groups are judged by their atoms' distances, and leave out bonds to metals.", "A label such as C1 counts that element's sites, in the structure's order.", "The formation energy is relative to graphite, H₂ molecules, O₂ molecules and F₂ molecules.", "Our list of phases has no other structure of this formula, so none was compared.", "In a crystal of molecules, the gap in r²SCAN+rVV10 was typically 35 to 45% narrower than by G₀W₀ in our tests."], "structure": {"cell": {"a": 5.846, "b": 9.977, "c": 16.893, "beta": 108.88}, "sites": [["C", "4e", 0.0089, 0.187, 0.381], ["C", "4e", 0.0348, 0.0758, 0.3355], ["C", "4e", 0.1468, 0.1993, 0.8831], ["C", "4e", 0.2023, 0.0779, 0.2932], ["C", "4e", 0.3144, 0.1983, 0.8411], ["C", "4e", 0.3433, 0.1906, 0.2957], ["C", "4e", 0.3313, 0.6954, 0.4229], ["C", "4e", 0.409, 0.6732, 0.9564], ["C", "4e", 0.4746, 0.1878, 0.1784], ["C", "4e", 0.4674, 0.5618, 0.984], ["H", "4e", 0.1483, 0.6741, 0.4228], ["H", "4e", 0.4552, 0.6175, 0.4574], ["O", "4e", 0.2757, 0.1854, 0.1282], ["O", "4e", 0.3141, 0.6881, 0.3353], ["O", "4e", 0.4704, 0.6908, 0.2369], ["F", "4e", 0.0997, 0.0327, 0.6674], ["F", "4e", 0.1219, 0.0927, 0.9272], ["F", "4e", 0.1469, 0.6847, 0.0768], ["F", "4e", 0.2314, 0.5305, 0.7515], ["F", "4e", 0.4558, 0.0914, 0.8471]], "relaxed_in": "r²SCAN+rVV10", "before_relaxation": {"source": "a measured one from the Crystallography Open Database", "space_group": "P2_1/c", "cell": {"a": 5.895, "b": 10.194, "c": 17.245, "beta": 108.11}, "sites": [["C", "4e", 0.0075, 0.1914, 0.3808], ["C", "4e", 0.0341, 0.084, 0.336], ["C", "4e", 0.1421, 0.198, 0.8829], ["C", "4e", 0.1987, 0.087, 0.2945], ["C", "4e", 0.3054, 0.1957, 0.841], ["C", "4e", 0.3361, 0.1977, 0.2964], ["C", "4e", 0.3409, 0.703, 0.4192], ["C", "4e", 0.4149, 0.6673, 0.954], ["C", "4e", 0.4661, 0.1973, 0.1805], ["C", "4e", 0.4693, 0.5612, 0.9828], ["H", "4e", 0.174, 0.684, 0.4177], ["H", "4e", 0.447, 0.64, 0.447], ["O", "4e", 0.2708, 0.1951, 0.1334], ["O", "4e", 0.3249, 0.6988, 0.3336], ["O", "4e", 0.478, 0.699, 0.2364], ["F", "4e", 0.0983, 0.0233, 0.6664], ["F", "4e", 0.1174, 0.0933, 0.9269], ["F", "4e", 0.1491, 0.6883, 0.0771], ["F", "4e", 0.2296, 0.5188, 0.7528], ["F", "4e", 0.4434, 0.0891, 0.846]]}}, "values": {"formation_energy_eV_per_atom": -0.599, "energy_above_hull_meV_per_atom": 429, "cohesive_energy_eV_per_atom": 5.34, "band_gap_eV": 3.68, "gap_is_direct": true, "least_direct_gap_eV": 3.68, "density_g_per_cm3": 1.89, "volume_Å3_per_atom": 11.65, "magnetic_order": "none", "covalent_groups_of_non_metals_per_formula_unit": {"C20H4F10O6": 1}, "dimensions_of_bonding": 0, "is_polar": false, "nearest_neighbours_Å": {"C–H": 1.09, "C–O": 1.2, "C–C": 1.21, "C–F": 1.33}, "neighbours": {"C1, C2, C3, C4 and C5": "1 F at 1.33 Å and 2 C at 1.38 to 1.39 Å", "C6": "1 O at 1.37 Å and 2 C at 1.39 Å", "C7": "2 H at 1.09 Å (110° apart), 1 C at 1.44 Å and 1 O at 1.45 Å (C–C–O 111°)", "C8": "2 C at 1.21 and 1.44 Å (178° apart)", "C9": "3 O (1 at 1.20, 1 at 1.33 and 1 at 1.36 Å)", "C10": "2 C at 1.21 and 1.35 Å (179° apart)", "H1 and H2": "1 C at 1.09 Å", "O1": "1 C at 1.20 Å", "O2 and O3": "2 C at 1.33 to 1.45 Å (115 to 118° apart)", "F1, F2, F3, F4 and F5": "1 C at 1.33 Å"}, "lowest_mixture_of_other_formulas": [{"formula": "C", "share_of_atoms": 0.388}, {"formula": "CO2", "space_group": "Pa-3", "share_of_atoms": 0.225, "formation_energy_eV_per_atom": -1.384, "structure_is_from": "the Materials Project"}, {"formula": "HF", "space_group": "Cmc2_1", "share_of_atoms": 0.2, "formation_energy_eV_per_atom": -1.678, "structure_is_from": "our own calculations"}, {"formula": "CF4", "space_group": "C2/c", "share_of_atoms": 0.188, "formation_energy_eV_per_atom": -2.036, "structure_is_from": "the Materials Project"}], "energy_above_that_mixture_meV_per_atom": 429}, "measured": ["Measured at 150 K: a = 5.895 Å, b = 10.194 Å, c = 17.245 Å and β = 108.11° (Dikundwar et al., CrystEngComm, 2011; COD 7205432). The relaxed volume is 5.3% smaller. In the measured cell, the relaxed fractional coordinates put every atom but H within 0.15 Å of its measured place, and every H within 0.29 Å. A measured place of H is often rough, above all where it was found with X-rays, which hardly see H and put it too near the atom that it is bonded to."], "notes_on_the_results": {"notes": ["DFT reaches this structure both by itself and after a learned potential has taken the relaxation's first steps. No distortion of lower symmetry was looked for, except any that an order of spins or orbitals brings, so the crystal may be unstable against one.", "Its volume ends 5% smaller than in the measured structure from which it began. The calculation leaves out thermal and zero-point expansion.", "The strongest bonds, judged by their lengths, form separate C₂₀H₄O₆F₁₀ groups, and the shortest contact between those is H–O at 2.35 Å. Between atoms other than H it is O–F at 2.75 Å.", "No moments survive from a start with parallel spins.", "The band gap is direct, at Γ. The valence bands are as high at the zone-boundary point k = (0.5, 0, 0), to within 0.01 eV. Here k is in the reciprocal axes of the conventional cell."]}, "run_times": {"relaxation_and_ground_state": ["The learned potential PET-MAD, first guess at the structure, which DFT may not use (80 atoms): 39 s on 4 vCPUs (AMD EPYC).", "r²SCAN+rVV10 single point, 2 runs (80 atoms, 12 k-points, spin-polarised): 14 to 19 s each on 16 vCPUs (Intel Xeon).", "r²SCAN+rVV10 relaxation, 3 runs (80 atoms): from 36 s (6 k-points, 11 steps) to 59 s (12 k-points, 14 steps) on 16 vCPUs (Intel Xeon), summing to 2.3 min.", "r²SCAN+rVV10 single point with band energies, 2 runs (80 atoms, 12 k-points): 34 s (bands at 20 k-points) and 45 s (bands at 46 k-points) on 16 vCPUs (Intel Xeon).", "Together these used 70 vCPU-minutes."]}}